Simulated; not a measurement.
{"title": "On CaF₂(111), one Ca atom takes 1 H in exchange for the surface's halide", "sort": "ligand exchange", "process": "A model of a step in thermal atomic layer etching. Materials and reagents are varied systematically, so this pair needn't be a known or workable etch.", "surface": "CaF₂(111). The reacting atom is one of the top Ca atoms, chosen for its low coordination. It starts with 7 F as neighbours, of which no F is terminal.", "notation": "Each energy is that of its equation's right side less the left, so it's negative where energy is released. What isn't in square brackets is a gas.", "series": [{"series": "On fluorides and fluorinated surfaces, a metal atom takes 1 H in exchange for the surface's halide", "what_changes": "the surface", "here": "CaF₂(111)"}, {"series": "On the (111) face of a fluorite difluoride, a metal atom takes 1 H in exchange for the surface's halide", "what_changes": "the compound", "here": "CaF₂"}, {"series": "On CaF₂(111), one Ca atom takes 1 of an anionic ligand in exchange for the surface's halide", "what_changes": "the ligand", "here": "H"}, {"series": "On CaF₂(111), one Ca atom takes one H after another", "what_changes": "their number", "here": 1}], "method": {"slab": "The slab was cut from the crystal, at r²SCAN+rVV10's lattice, as a stoichiometric and nonpolar one whose ending the learned potential PET-MAD chose. Both its sides were relaxed in r²SCAN+rVV10 before its lowest atoms were held. For this record DFT relaxed all but the 24 held atoms of the slab's 108 (Ca₃₆F₇₂), in a periodic cell of 13.27 by 13.27 Å at 60° (1.52 nm²) that is 27.5 Å high.", "dft": "Plane-wave PAW DFT in our DFT code, with a cutoff of 570 eV (around which the plane waves fade out), the Γ point alone, Gaussian smearing of 0.02 eV and a dipole correction. Each gas is one molecule in a box, at the same cutoff. Structures were converged on r²SCAN+rVV10's own forces, to 0.03 eV/Å unless a doubt says otherwise, by our optimiser, in which a learned potential only chooses the next point. Each energy is then a single point with a search for lower electronic states, magnetic ones included. The values in HSE06-D3(BJ), rev-vdW-DF2, RPBE and ωB97M-V are such single points on r²SCAN+rVV10's structures, and not those methods' own minima or saddles. RPBE has no dispersion term, so can put a state that dispersion binds, as it does a large adsorbed molecule, far too high.", "search": "Each changed surface was searched with the potential PET-MAD-S 1.6, learned from r²SCAN without spin, with D3(BJ) added, in 144 to 480 relaxations from random starts, short hot dynamics, ligands placed anew and hops of anions. Only forms in which every ligand is whole and bonded to the reacting atom, and no other metal atom has moved by over 1.6 Å, were counted. Those counts include a deeper search, from new starts and with more moves of anions, for the surface without its Ca atom and 2 F. The vacancy was also searched without the limit on moves, which gained 0.1 eV at most. Molecules' shapes and spins were searched with the learned potential OrbMol-v2. DFT relaxed the lowest one or few of each, and its own lowest is given. A lower form may exist.", "crystal": "The bulk crystal is CaF₂ in the space group Fm-3m, relaxed in r²SCAN+rVV10, with a 7×7×7 mesh of k-points."}, "known_errors": ["This sort missed our check against the temperatures at which chlorosilanes and TiCl₄ begin to etch fluoride powders, which tests only an order. Over 17 cases, the energy of an atom's whole removal from one flat face in r²SCAN+rVV10 put 28 of 38 like pairs (74%) in the measured order, where the mark was 75% and chance gives 50%. Those cases rest on seven slabs, and no other ligand or sort of surface was tested.", "A search with twice the effort and another seed led DFT to a form of one of the changed surfaces over 0.1 eV lower in 11 of 46 repeated cases (by up to 1.33 eV). Those repeats were made without any deeper search. On halides, slabs with 1.5 to 2.1 times the atoms changed 12 cases' energies by 0.076 eV on average (2.1% of their mean size), and by at most 0.22. VASP, on the same structures and where it found the same total moments, changed 26 cases' energies by 0.035 eV on average (1.3% of their mean size), and by at most 0.18. A finer k-mesh changed 24 cases' energies by 0.007 eV on average (0.2% of their mean size), and by at most 0.08.", "With two or more ligands on the atom, one search alone can miss a far lower form. ", "Molecules and crystals passed our check of the changes between like cases, against measured or tabulated enthalpies, which include the vibrations that these energies lack. r²SCAN+rVV10's mean errors, with their shares of the enthalpies' mean size, were 0.17 eV (5%) for 19 sublimations of halides, 0.10 eV (9%) for 13 gaseous dimers and adducts, 0.31 eV (33%) for 9 gas reactions that each exchange two to four F for Cl (half of it from InF₃ alone) and 0.33 eV (35%) for 4 reactions that form gaseous acetylacetonates. In the first two groups its values mostly lie above the enthalpies. On r²SCAN+rVV10's structures the four shares were 4, 8, 50 and 52% in HSE06-D3(BJ); 11, 10, 39 and 46% in rev-vdW-DF2; 43, 42, 41 and 53% in RPBE; 4, 5, 35 and 24% in ωB97M-V.", "Energies are electronic ones, extrapolated to no smearing, with no zero-point, thermal or entropy terms and no spin–orbit coupling. They hold for this slab and coverage, and the slab's size wasn't varied for this case.", "These are differences between minima. No barrier was calculated, nor any decomposition of the ligands, and each gas is the one written molecule, though some would condense or form larger ones."], "values": [{"quantity": "energy to take up the last ligand from its acid", "definition": "[the starting surface] + H₂ → [the surface with 1 H on its Ca atom and 1 F fewer] + HF", "eV": {"r²SCAN+rVV10": 2.54, "HSE06-D3(BJ)": 2.32, "rev-vdW-DF2": 2.46, "RPBE": 2.31, "ωB97M-V": 2.42}, "agreement": "The 4 methods with dispersion agree on the sign, and span 0.22 eV, or 9% of r²SCAN+rVV10's value. RPBE, without dispersion, has the same sign as r²SCAN+rVV10."}, {"quantity": "energy for the atom to leave with its ligands", "definition": "[the surface with 1 H on its Ca atom and 1 F fewer] → [the surface without its Ca atom and 2 F] + CaHF", "eV": {"r²SCAN+rVV10": 6.3, "HSE06-D3(BJ)": 6.23, "rev-vdW-DF2": 5.7, "RPBE": 4.6, "ωB97M-V": 6.35}, "agreement": "The 4 methods with dispersion agree on the sign, and span 0.65 eV, or 10% of r²SCAN+rVV10's value. RPBE, without dispersion, has the same sign as r²SCAN+rVV10."}, {"quantity": "energy for the atom to leave as its plain halide", "definition": "[the starting surface] → [the surface without its Ca atom and 2 F] + CaF₂", "eV": {"r²SCAN+rVV10": 6.55, "HSE06-D3(BJ)": 6.46, "rev-vdW-DF2": 5.92, "RPBE": 4.75, "ωB97M-V": 6.66}, "agreement": "The 4 methods with dispersion agree on the sign, and span 0.74 eV, or 11% of r²SCAN+rVV10's value. RPBE, without dispersion, has the same sign as r²SCAN+rVV10."}, {"quantity": "energy of the whole removal from this site", "definition": "[the starting surface] + H₂ → [the surface without its Ca atom and 2 F] + CaHF + HF", "eV": {"r²SCAN+rVV10": 8.83, "HSE06-D3(BJ)": 8.55, "rev-vdW-DF2": 8.15, "RPBE": 6.9, "ωB97M-V": 8.76}, "agreement": "The 4 methods with dispersion agree on the sign, and span 0.68 eV, or 8% of r²SCAN+rVV10's value. RPBE, without dispersion, has the same sign as r²SCAN+rVV10."}, {"quantity": "energy of the whole removal from the bulk crystal", "definition": "[one Ca atom's share of the bulk crystal] + H₂ → CaHF + HF", "eV": {"r²SCAN+rVV10": 6.9, "HSE06-D3(BJ)": 6.67, "rev-vdW-DF2": 6.36, "RPBE": 5.35, "ωB97M-V": 6.7}, "agreement": "The 4 methods with dispersion agree on the sign, and span 0.54 eV, or 8% of r²SCAN+rVV10's value. RPBE, without dispersion, has the same sign as r²SCAN+rVV10."}, {"quantity": "energy to take up the last ligand from another reagent", "definition": "[the starting surface] + SiH₄ → [the surface with 1 H on its Ca atom and 1 F fewer] + SiH₃F", "eV": {"r²SCAN+rVV10": 1.38, "HSE06-D3(BJ)": 1.32, "rev-vdW-DF2": 1.36, "RPBE": 1.33, "ωB97M-V": 1.31}, "agreement": "The 4 methods with dispersion agree on the sign, and span 0.07 eV, or 5% of r²SCAN+rVV10's value. RPBE, without dispersion, has the same sign as r²SCAN+rVV10."}, {"quantity": "energy of the whole removal from this site by that reagent", "definition": "[the starting surface] + SiH₄ → [the surface without its Ca atom and 2 F] + CaHF + SiH₃F", "eV": {"r²SCAN+rVV10": 7.68, "HSE06-D3(BJ)": 7.55, "rev-vdW-DF2": 7.05, "RPBE": 5.93, "ωB97M-V": 7.66}, "agreement": "The 4 methods with dispersion agree on the sign, and span 0.63 eV, or 8% of r²SCAN+rVV10's value. RPBE, without dispersion, has the same sign as r²SCAN+rVV10."}], "notes": ["In the search for the surface with 1 H on its Ca atom and 1 F fewer, the learned potential met a form 0.47 eV below its own lowest, in which a ligand broke up or bonded to another atom than a metal's, and which DFT didn't calculate. That potential is unreliable where electrons pass to such a metal: it put a hydride on ZrF₄ 2.2 eV lower with its H moved to an F, which in r²SCAN+rVV10 is 2.7 eV higher."], "states": {"about": "All of these are r²SCAN+rVV10's, unless a key names another method. An atom's number is its place in the cell, and a bonded neighbour is any atom within about 1.3 times the sum of the covalent radii. A slab's gap and edges are those of the whole thin slab at its k-points, surface states and underside included, so they aren't the material's own. Where a molecule has no bound empty level, its LUMO is a state of its box. The dipole is the whole cell's, and is positive where its positive end is on top. Numbers differ from state to state. Positions are those of the reacting atom, its ligands and their bonded neighbours, or of the atoms around a vacancy, with the vacuum along +z.", "each": [{"state": "the starting surface", "formula": "Ca₃₆F₇₂", "bonded_neighbours_Å": {"Ca16": "F64 2.33, F96 2.35, F65 2.35, F86 2.35, F84 2.35, F67 2.35, F87 2.35"}, "bonds_that_tie_it_to_the_surface_Å": {"Ca16": [2.33, 2.35, 2.35, 2.35, 2.35, 2.35, 2.35]}, "bader_charges_e": {"Ca16": 1.7}, "gap_eV": {"r²SCAN+rVV10": 7.54, "HSE06-D3(BJ)": 8.63}, "band_edges_from_the_vacuum_eV": {"r²SCAN+rVV10": {"highest_filled": -8.5, "lowest_empty": -0.96}, "HSE06-D3(BJ)": {"highest_filled": -9.56, "lowest_empty": -0.93}}, "dipole_e_Å": 0.03, "positions_Å": "Ca16 9.95 9.58 13.05; F64 9.95 9.58 10.71; F65 7.74 9.58 12.25; F67 11.06 7.66 12.26; F84 11.06 11.49 12.26; F86 8.85 7.66 13.84; F87 12.16 9.58 13.84; F96 8.85 11.49 13.85"}, {"state": "the surface with 1 H on its Ca atom and 1 F fewer", "formula": "Ca₃₆HF₇₁", "other_starts_relaxed_by_dft_lie_higher_by_eV": [0.1], "bonded_neighbours_Å": {"Ca16": "F64 2.33, F84 2.34, F95 2.34, F86 2.34, F65 2.35, F67 2.35, H108 2.42"}, "bonds_that_tie_it_to_the_surface_Å": {"Ca16": [2.33, 2.34, 2.34, 2.34, 2.35, 2.35]}, "ligands'_bonds_to_metal_atoms_Å": ["H: H108–Ca16 2.42, H108–Ca22 2.42, H108–Ca31 2.42"], "rise_from_its_starting_place_Å": 0.0, "bader_charges_e": {"Ca16": 1.68, "H108": -0.77}, "gap_eV": {"r²SCAN+rVV10": 4.95, "HSE06-D3(BJ)": 5.5}, "band_edges_from_the_vacuum_eV": {"r²SCAN+rVV10": {"highest_filled": -5.95, "lowest_empty": -0.99}, "HSE06-D3(BJ)": {"highest_filled": -6.46, "lowest_empty": -0.96}}, "dipole_e_Å": -0.04, "positions_Å": "Ca16 9.96 9.60 13.05; Ca22 9.96 5.72 13.05; Ca31 6.61 7.66 13.05; F64 9.95 9.58 10.71; F65 7.75 9.55 12.27; F67 11.03 7.66 12.27; F84 11.06 11.50 12.25; F86 12.17 9.58 13.83; F95 8.85 11.50 13.83; H108 8.85 7.66 13.97"}, {"state": "H₂", "formula": "H₂", "bonded_neighbours_Å": {"H1": "H2 0.74"}, "bader_charges_e": {"H1": 0.0, "H2": 0.0}}, {"state": "HF", "formula": "HF", "bonded_neighbours_Å": {"H1": "F2 0.92"}, "bader_charges_e": {"H1": 0.72, "F2": -0.72}}, {"state": "the surface without its Ca atom and 2 F", "formula": "Ca₃₅F₇₀", "other_starts_relaxed_by_dft_lie_higher_by_eV": [0.26, 0.45], "bonded_neighbours_Å": {"F64": "Ca30 2.25, Ca35 2.25, Ca14 2.38", "F63": "Ca14 2.24, Ca31 2.25, Ca15 2.25", "F66": "Ca21 2.21, Ca23 2.29, Ca15 2.33", "F83": "Ca32 2.21, Ca33 2.29, Ca31 2.33", "F93": "Ca33 2.21, Ca23 2.21", "Ca23": "F93 2.21, F66 2.29, F84 2.37, F37 2.38, F44 2.39, F48 2.43, F86 2.49", "Ca33": "F93 2.21, F83 2.29, F85 2.37, F72 2.38, F44 2.39, F70 2.43, F92 2.49", "Ca35": "F71 2.22, F64 2.25, F74 2.26, F87 2.30, F78 2.31, F90 2.33"}, "gap_eV": {"r²SCAN+rVV10": 6.36, "HSE06-D3(BJ)": 7.39}, "dipole_e_Å": 0.2, "positions_Å": "Ca23 -0.04 7.70 13.10; Ca33 -0.04 11.45 13.10; Ca35 6.43 11.42 12.96; F63 9.95 9.58 10.56; F64 7.56 9.57 12.35; F66 -2.18 7.48 12.32; F83 -2.18 11.68 12.31; F93 -0.58 9.58 14.14"}, {"state": "CaHF", "formula": "CaHF", "bonded_neighbours_Å": {"Ca1": "F3 1.96, H2 2.03"}, "bader_charges_e": {"Ca1": 1.58, "H2": -0.77, "F3": -0.81}, "homo_lumo_gap_eV": {"r²SCAN+rVV10": 3.52, "HSE06-D3(BJ)": 3.75}, "positions_Å": "Ca1 8.28 7.53 8.41; H2 6.66 7.10 7.26; F3 9.35 9.14 8.76"}, {"state": "CaF₂", "formula": "CaF₂", "bonded_neighbours_Å": {"Ca1": "F3 1.98, F2 1.98"}, "bader_charges_e": {"Ca1": 1.65, "F3": -0.82}}, {"state": "SiH₄", "formula": "SiH₄", "bonded_neighbours_Å": {"Si1": "H2 1.48, H4 1.48, H3 1.48, H5 1.48"}, "bader_charges_e": {"Si1": 2.77, "H5": -0.69}}, {"state": "SiH₃F", "formula": "SiH₃F", "bonded_neighbours_Å": {"Si1": "H3 1.48, H2 1.48, H4 1.48, F5 1.60"}, "bader_charges_e": {"Si1": 2.96, "H4": -0.7, "F5": -0.87}}]}, "run_times": ["r²SCAN+rVV10 relaxation in our DFT code, with the learned potential PET-MAD choosing the steps, 9 runs (105 to 108 atoms): 29 to 107 s each on 16 vCPUs (AMD EPYC, Intel Xeon).", "r²SCAN+rVV10 single point in our DFT code, with a search for lower electronic states, 9 runs (105 to 108 atoms): 48 to 95 s each on 16 vCPUs (AMD EPYC, Intel Xeon, Intel Xeon 6975P-C).", "search for low forms with the learned potential PET-MAD and D3(BJ), 5 runs (105 to 108 atoms): 1,317 to 3,940 s each on 16 vCPUs (AMD EPYC).", "search for low forms with the learned potential PET-MAD and D3(BJ) (108 atoms): 2,636 s on 32 vCPUs (AMD EPYC).", "rev-vdW-DF2 single point in our DFT code, with a search for lower electronic states, 4 runs (105 to 108 atoms): 33 to 93 s each on 16 vCPUs (AMD EPYC, Intel Xeon).", "RPBE single point in our DFT code, with a search for lower electronic states, 4 runs (105 to 108 atoms): 28 to 77 s each on 16 vCPUs (AMD EPYC, Intel Xeon).", "HSE06-D3(BJ) single point in our DFT code, with a search for lower electronic states, 2 runs (108 atoms): 13 to 15 s each on one H100.", "ωB97M-V single point in our DFT code, with a search for lower electronic states, 3 runs (105 to 108 atoms): 31 to 35 s each on one H200.", "ωB97M-V single point in our DFT code, with a search for lower electronic states (108 atoms): 40 s on one H100.", "search for a molecule's low forms with the learned potential OrbMol-v2, 6 runs (2 to 5 atoms): 8 to 18 s each on 8 vCPUs (AMD EPYC, Intel Xeon).", "r²SCAN+rVV10 relaxation of a molecule in our DFT code, with the learned potential OrbMol-v2 choosing the steps, 6 runs (2 to 5 atoms): 10 to 37 s each on 16 vCPUs (AMD EPYC).", "r²SCAN+rVV10 single point of a molecule in our DFT code, with a search for lower electronic states, 6 runs (2 to 5 atoms): 32 to 120 s each on 8 vCPUs (AMD EPYC, AMD EPYC 9755).", "rev-vdW-DF2 single point of a molecule in our DFT code, with a search for lower electronic states, 6 runs (2 to 5 atoms): 16 to 39 s each on 8 vCPUs (AMD EPYC, AMD EPYC 9755).", "RPBE single point of a molecule in our DFT code, with a search for lower electronic states, 6 runs (2 to 5 atoms): 8 to 17 s each on 8 vCPUs (AMD EPYC, AMD EPYC 9755).", "HSE06-D3(BJ) single point of a molecule in our DFT code, with a search for lower electronic states, 6 runs (2 to 5 atoms): 19 to 44 s each on 8 vCPUs (AMD EPYC, AMD EPYC 9755).", "ωB97M-V single point of a molecule in our DFT code, with a search for lower electronic states, 6 runs (2 to 5 atoms): 57 to 254 s each on 8 vCPUs (AMD EPYC, AMD EPYC 9755).", "HSE06-D3(BJ) single point in our DFT code, with a search for lower electronic states, 2 runs (105 atoms): 15 to 19 s each on one H200.", "r²SCAN+rVV10 single point of the bulk crystal in our DFT code, with a search for lower electronic states (3 atoms): 4 s on 16 vCPUs (AMD EPYC).", "rev-vdW-DF2 single point of the bulk crystal in our DFT code, with a search for lower electronic states (3 atoms): 3 s on 16 vCPUs (AMD EPYC).", "RPBE single point of the bulk crystal in our DFT code, with a search for lower electronic states (3 atoms): 4 s on 16 vCPUs (AMD EPYC).", "HSE06-D3(BJ) single point of the bulk crystal in our DFT code, with a search for lower electronic states (3 atoms): 34 s on 16 vCPUs (AMD EPYC).", "ωB97M-V single point of the bulk crystal in our DFT code, with a search for lower electronic states (3 atoms): 17 s on one H200."]}